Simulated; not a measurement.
{"formula": "Ag", "space_group": "P6_3/mmc", "property": "Seebeck coefficient against doping and temperature", "of": {"carriers": "electrons"}, "method": {"name": "Boltzmann equation at a constant relaxation time, on HSE06's bands with spin–orbit coupling, as our own script fitted them to its levels and r²SCAN's", "program": "The DFT code and BoltzTraP2 26.3.1", "known_error": "In our tests on five undoped semimetals at 300 K, it had the wrong sign in two, and missed the measured coefficients by 8 to 79 μV/K, while it gave another, Fe₂VAl, a false gap of about 1 eV. In later tests with the DFT code on ScAs and WSi₂, whose bands overlap by over 1 eV, it had the right signs, and missed their small coefficients by up to 7 μV/K. Our only test on a doped crystal whose bands overlap by over 0.1 eV in r²SCAN was Cu₃SbSe₄, which is really a semiconductor, and there it missed measured coefficients by up to 370 μV/K."}, "notes": ["Each mass is that of one parabolic band with as many electrons and the same conductivity or Seebeck coefficient. Those are of the electrons alone, and count the undoped crystal's own among them. The Seebeck mass is null where no such band was found.", "The values without an axis are for grains of all orientations side by side.", "While one sign of carrier conducts, the coefficient depends on how the relaxation time changes with energy, and not on its length. The second set of values has scattering in proportion to the density of states, which in doped crystals missed measurements by more, nearly always falling short, and sometimes had the wrong sign. Among undoped semimetals it had the measured sign in CoSi, NbP, NbAs, TaAs and ScAs, but on r²SCAN's bands not in Fe₂VAl.", "Doping only moves the Fermi level in the static crystal's bands, which is crude at 10²¹ per cm³. Phonon drag and polarons are left out, and whether the crystal can be so doped or so heated isn't calculated."], "caution": "Some of these results are doubtful; see the notes after them.", "values": {"seebeck_coefficient_microvolt_per_K": null}, "structure": {"cell": {"a": 2.9, "c": 9.504}, "sites": [["Ag", "2a", 0, 0, 0], ["Ag", "2c", "1/3", "2/3", 0.25]], "relaxed_in": "r²SCAN", "starting_structure": "a calculated one from the Materials Project"}, "ground_state": {"method": "r²SCAN", "program": "dft", "energy_above_hull_meV_per_atom": 0, "magnetic_order": "none"}, "notes_on_the_results": {"notes": ["The fit to HSE06's levels misses by more than our check allows. The interpolation misses further points by about 30 meV, which is more than our check allows. So the figures are only a guide, and aren't counted as this crystal's values.", "The bands are r²SCAN's, corrected by a fit to HSE06's own levels at 51 k-points. Near the edges the fit misses a point that is left out of it by about 44 meV, on average.", "The bands have an overlap of 7.87 eV, against an overlap of 6.84 eV in r²SCAN with spin–orbit coupling. A narrow gap or an overlap can change much with the method, and these results with it. HSE06 was made self-consistent on a thin k-mesh, which can widen a narrow gap by about 0.05 eV.", "Within 0.3 eV of their bottom, the conduction bands have minima at a point near k = (0, 0, 0.21) (2 valleys) and at a point near k = (0.05, 0.02, 0) (one valley, 0.01 eV higher). Here k is in the reciprocal axes of the conventional cell. Valleys with a barrier of under 15 meV between them count as one.", "BoltzTraP2 interpolated the bands from 800 k-points that symmetry leaves distinct, and misses further points in and around the overlap by about 30 meV.", "If the real crystal has a gap, even HSE06 may leave it too narrow or closed, since the structure was relaxed without one, which can move the bonds that set it.", "The undoped crystal's own electrons and holes change the coefficient by 10 μV/K or more up to 10²¹ per cm³ at 300 K, up to 10²¹ at 600 K and up to 10²¹ at 900 K, and the second set's often at heavier doping and lower temperature too. Those values hang on the overlap, and on giving electrons and holes the same relaxation time.", "The undoped values hang on the overlap, and the coefficient above all on the assumption that electrons and holes have the same relaxation time. At 900 K the two sets disagree even in its sign, so the bands alone don't settle it.", "The highest power factor is sought among the dopings of 10¹⁷ to 10²¹ per cm³ that give the coefficient the carriers' own sign, and leave the Fermi level within 0.5 eV of the overlap. At 600 and 900 K it is still rising at one of those limits. At 300, 600 and 900 K its coefficient is under 100 μV/K in size, so the carriers' own conduction of heat would leave a poor thermoelectric."]}, "run_times": {"this_property": ["r²SCAN+SOC single point with band energies, 8 runs (4 atoms, 980 k-points): from 7 s (bands at 55 k-points) to 14 s (bands at 125 k-points) on 16 vCPUs, summing to 89 s.", "r²SCAN+SOC single point with band energies, 3 runs (4 atoms, 980 k-points): from 15 s (bands at 31 k-points) to 17 s (bands at 14 k-points) on 4 vCPUs (AMD EPYC), summing to 49 s.", "Gaussian-process model of a hybrid's correction to the bands, 3 runs: 1 to 3 s each on 4 vCPUs (Intel Xeon), summing to 6 s.", "HSE06+SOC single point with band energies, 2 runs (4 atoms, 72 k-points, light settings): 87 s (bands at 12 k-points) and 3.4 min (bands at 25 k-points) on 16 vCPUs (AMD EPYC).", "BoltzTraP2, band interpolation and Boltzmann transport (4 atoms, 20 bands, 800 irreducible k-points): 82 s on 4 vCPUs (Intel Xeon).", "BoltzTraP2, band interpolation and search for valleys (4 atoms, 20 bands, 800 irreducible k-points): 52 s on 4 vCPUs (Intel Xeon).", "Together these used 1.9 vCPU-hours."]}}